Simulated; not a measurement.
{"formula": "ScRhPtAu", "space_group": "Pmmm", "property": "relaxed structure and formation energy", "method": {"name": "r²SCAN", "program": "dft", "known_error": "On alloys and other crystals with few anions or none in our tests, it missed measured formation enthalpies by 0.05 eV per atom and volumes by 1.5% on average. Its competing phases and elements may have used any of our builds. Put on one zero, their energies agreed within 0.13 meV per atom in nine of ten, but about one magnetic run in fifty ended in another state."}, "notes": ["A learned potential took the relaxation's first steps, and DFT finished it. No distortion of lower symmetry was looked for, except any that an order of spins or orbitals brings, so the crystal may be unstable against one.", "The values with spin–orbit coupling rest on a further run, with no atom moved. All the others leave it out.", "The hull is built from a list of measured and predicted phases of these elements, in the same method. Most of those were relaxed by a learned potential and then loosely by DFT, which in a few left the potential's cell as it was.", "In our tests the cohesive energies of 22 transition metals missed by 0.4 eV per atom on average, and a compound carries its elements' errors in proportion.", "The states at the Fermi level are averaged over about 0.1 eV.", "The formation energy is relative to hcp Sc (ferromagnetic in r²SCAN, unlike the real metal; the moments lower that metal by about 40 meV per Sc atom), fcc Rh, fcc Pt and fcc Au.", "Our list of phases has no other structure of this formula, so none was compared."], "structure": {"cell": {"a": 3.891, "b": 4.034, "c": 4.069}, "sites": [["Sc", "1a", 0, 0, 0], ["Rh", "1f", 0.5, 0.5, 0], ["Pt", "1d", 0.5, 0, 0.5], ["Au", "1g", 0, 0.5, 0.5]], "relaxed_in": "r²SCAN", "before_relaxation": {"source": "a calculated one from the Alexandria database", "space_group": "Pmmm", "cell": {"a": 3.935, "b": 4.056, "c": 4.101}, "sites": [["Sc", "1a", 0, 0, 0], ["Rh", "1f", 0.5, 0.5, 0], ["Pt", "1d", 0.5, 0, 0.5], ["Au", "1g", 0, 0.5, 0.5]]}}, "values": {"formation_energy_eV_per_atom": -0.842, "energy_above_hull_meV_per_atom": 12, "cohesive_energy_eV_per_atom": 5.48, "band_gap_eV": 0.0, "states_at_fermi_level_per_eV_per_atom": 0.75, "unenhanced_sommerfeld_coefficient_mJ_per_K2_per_mol_of_atoms": 1.78, "density_g_per_cm3": 14.04, "volume_Å3_per_atom": 15.97, "magnetic_order": "none", "formation_energy_with_spin_orbit_eV_per_atom": -0.845, "band_gap_with_spin_orbit_eV": 0.0, "states_at_fermi_level_with_spin_orbit_per_eV_per_atom": 0.77, "dimensions_of_bonding": 3, "is_polar": false, "nearest_neighbours_Å": {"Pt–Au": 2.8, "Sc–Rh": 2.8}, "neighbours": {"Sc": "4 Rh at 2.80 Å, 4 Pt at 2.82 Å and 4 Au at 2.87 Å [cuboctahedron]", "Rh": "4 Sc at 2.80 Å, 4 Au at 2.82 Å and 4 Pt at 2.87 Å [cuboctahedron]", "Pt": "4 Au at 2.80 Å, 4 Sc at 2.82 Å and 4 Rh at 2.87 Å [cuboctahedron]", "Au": "4 Pt at 2.80 Å, 4 Rh at 2.82 Å and 4 Sc at 2.87 Å [cuboctahedron]"}, "shortest_distances_of_other_pairs_Å": {"Sc–Sc": 3.89, "Rh–Rh": 3.89, "Pt–Pt": 3.89, "Au–Au": 3.89}, "lowest_mixture_of_other_formulas": [{"formula": "ScRhAu2", "space_group": "P4/mmm", "share_of_atoms": 0.5, "formation_energy_eV_per_atom": -0.724, "structure_is_from": "OQMD"}, {"formula": "ScRhPt2", "space_group": "P4/mmm", "share_of_atoms": 0.5, "formation_energy_eV_per_atom": -0.982, "structure_is_from": "OQMD"}], "energy_above_that_mixture_meV_per_atom": 12}, "notes_on_the_results": {"notes": ["No lower state came from starting with parallel or opposed spins."]}, "run_times": {"relaxation_and_ground_state": ["The learned potential PET-MAD, first guess at the structure, which DFT may not use (4 atoms): 11 s on 4 vCPUs (AMD EPYC).", "r²SCAN single point, 11 runs: from 6 s (4 atoms, 490 k-points, light settings) to 16 s (8 atoms, 280 k-points, spin-polarised, light settings) on 4 vCPUs (AMD EPYC), summing to 1.9 min.", "r²SCAN relaxation (4 atoms, 588 k-points, 5 steps): 12 s on 4 vCPUs (AMD EPYC).", "r²SCAN relaxation (4 atoms, 3,380 k-points, 4 steps): 21 s on 16 vCPUs (AMD EPYC).", "r²SCAN single point with band energies (4 atoms, 686 k-points, bands at 530 k-points): 12 s on 4 vCPUs (AMD EPYC).", "r²SCAN single point with density of states (4 atoms, 2,000 k-points): 21 s on 4 vCPUs (AMD EPYC).", "r²SCAN+SOC single point with density of states (4 atoms, 2,000 k-points): 26 s on 16 vCPUs (AMD EPYC).", "Together these used 24 vCPU-minutes."]}}